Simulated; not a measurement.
{"formula": "Y2ScGe2", "space_group": "P4/mbm", "property": "orbital make-up of the electronic states", "method": {"name": "r²SCAN, with Löwdin's projections of the states", "program": "our DFT code", "known_error": "In our tests on 61 crystals, our DFT code and VASP agreed within 0.05 eV on a centre and 1 point on a share nine times in ten, but another choice of orbitals often changes a share by 10 to 60% of itself, and typically moves a centre by 0.1 eV, or by 0.3 for an early metal's d and 0.7 for a metal's p."}, "notes": ["Our DFT code projects the states on free atoms' orbitals, made orthogonal by Löwdin's method, and our own script averages over energy, so counts and shares are approximate.", "A shell's centre is the mean energy of the middle 80% of its filled states, over all its element's atoms, and its marks are the means around their 10% and 90% points. Its count includes its share of the bonds, so a formally empty shell has one too.", "Energies are from the Fermi level, and states are counted down to −17 eV. A shell may have gaps between its marks, so its centre is a mean and needn't be a level. Weight in a distant band can pull a mark far out, and the centre too.", "Densities of states are of both spins, and are converged to about 5%, except beside narrow peaks and in dips. Those at the Fermi level are averaged over about 0.1 eV, so beside a steep edge they take in its tail.", "The rest of the states lies in shells that aren't named, such as most elements' outer s, or in no orbital, as between the atoms. Most metals' empty p shells aren't projected on, so their neighbours' counts and shares take in part of that weight.", "The d shells of Y and Sc are wide enough to take in part of the neighbours' states, so their weight in the filled states and at the Fermi level can be too high."], "caution": "The crystal's structure or ground state is in some doubt; see the notes after the results.", "structure": {"cell": {"a": 7.336, "c": 4.261}, "sites": [["Y", "4g", 0.1737, 0.6737, 0], ["Sc", "2b", 0, 0, 0.5], ["Ge", "4h", 0.3724, 0.8724, 0.5]], "relaxed_in": "r²SCAN", "starting_structure": "a calculated one from the Alexandria database"}, "values": {"filled_shells": {"Y 4d": {"electrons_per_atom": 2.1, "centre_eV": -2.03, "lower_mark_eV": -6.7, "upper_mark_eV": -0.4}, "Sc 3d": {"electrons_per_atom": 1.6, "centre_eV": -1.43, "lower_mark_eV": -4.6, "upper_mark_eV": -0.2}, "Ge 4s": {"electrons_per_atom": 1.3, "centre_eV": -8.66, "lower_mark_eV": -10.0, "upper_mark_eV": -6.4}, "Ge 4p": {"electrons_per_atom": 3.2, "centre_eV": -2.52, "lower_mark_eV": -4.6, "upper_mark_eV": -1.1}}, "states_at_the_fermi_level_per_eV_per_atom": 0.61, "mean_states_per_eV_per_atom_in_ranges_from_the_fermi_level": {"−1.5 to 0 eV": 0.56, "−0.3 to 0 eV": 0.48, "0 to 0.3 eV": 0.81, "0 to 1.5 eV": 0.7}, "shares_at_the_fermi_level_percent": {"Y 4d": 42, "Sc 3d": 35, "Ge 4p": 15, "Ge 4s": 1, "the rest": 7}, "states_at_the_fermi_level_per_eV_per_atom_of_its_element": {"Y 4d": 0.64, "Sc 3d": 1.07, "Ge 4s": 0.016, "Ge 4p": 0.22}}, "ground_state": {"method": "r²SCAN", "program": "our DFT code", "energy_above_hull_meV_per_atom": 36, "magnetic_order": "ferromagnetic"}, "notes_on_the_results": {"notes": ["Within 1.5 eV of the Fermi level the density of states, per eV and atom and averaged over about 0.1 eV, is highest (1.02) at +0.50 eV. It stays above half of that from −0.08 to +0.97 eV. Within 1.5 eV of the Fermi level it is lowest (0.27) at −1.15 eV.", "The remaining notes are on the crystal's structure and ground state.", "DFT often gives a metal weak moments that the real one lacks, so this one's may not be real."]}, "run_times": {"this_property": ["Our DFT code, r²SCAN single point with density of states (10 atoms, 200 k-points, 1,296-point k-mesh for the density of states, spin-polarised): 31 s on 16 vCPUs (AMD EPYC)."]}}